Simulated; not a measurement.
{"formula": "SrSc3(BO3)4", "space_group": "R32", "property": "a calculation that gave no result", "of": {"calculation": "magnetocrystalline anisotropy", "settings": {"functional": "r2SCAN", "self-consistent": false}}, "method": {"name": "magnetocrystalline anisotropy, for the crystal as relaxed in r²SCAN", "program": "dft"}, "notes": ["The remaining notes are on the crystal's structure and ground state.", "Without a U, r²SCAN can turn an insulating oxide or halide with moments into a metal.", "r²SCAN can give a metal moments that are too large, or that the real one lacks, and can choose the wrong order."], "caution": "The crystal's structure or ground state is in some doubt; see the notes after the results.", "structure": {"cell": {"a": 9.84, "c": 8.083}, "sites": [["Sr", "3a", 0, 0, 0], ["Sc", "9d", 0.5512, 0, 0], ["B", "3b", 0, 0, 0.5], ["B", "9e", 0.4467, 0, 0.5], ["O", "9e", 0.5871, 0, 0.5], ["O", "9e", 0.8603, 0, 0.5], ["O", "18f", 0.023, 0.2179, 0.1884]], "relaxed_in": "r²SCAN", "starting_structure": "a calculated one from the Alexandria database"}, "ground_state": {"method": "r²SCAN", "program": "dft", "energy_above_hull_meV_per_atom": 40, "magnetic_order": "ferromagnetic", "kind_of_order_is_decided_in_this_method": false}, "notes_on_the_results": {"notes": ["The anisotropy is not settled, since the spins' response to spin–orbit coupling could not be solved.", "The remaining notes are on the crystal's structure and ground state.", "The magnetic order is undecided, since no order with opposed spins was tried.", "The ground state's Fermi level lies about 0.3 eV below a gap of about 4.9 eV, with 1 hole between them for every 20 atoms. A functional without exact exchange, or a high symmetry, can spread out a carrier that the real crystal traps."]}, "run_times": {"this_calculation": ["r²SCAN single point with force-theorem magnetic anisotropy, stopped by an error (20 atoms, 176 k-points, spin-polarised): 60 s on 16 vCPUs (AMD EPYC)."]}}